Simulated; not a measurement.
{"formula": "RuTe2", "space_group": "Pa-3", "property": "quasiparticle band gap", "method": {"name": "G₀W₀ from HSE06 with the DFT code's correction for the incomplete basis, without phonons or spin–orbit coupling, but for the values that name the coupling", "program": "The DFT code, with the basis correction from", "known_error": "In our tests on 16 compounds of Ru, Pd, Os or Pt, G₀W₀ from HSE06 with the basis correction and the self-energy's diagonal alone missed 11 measured band gaps by 0.3 eV on average (by 53% in the median) and by 0.7 at worst, and was too wide in 10 and too narrow in 1. It lay from 0.14 eV above to 1.04 eV above the 5 measured optical gaps, which excitons can lower, and differed from them by 27% in the median. Spin–orbit coupling was included in 3 of those tests."}, "notes": ["For the gap with spin–orbit coupling, each band edge is moved as the coupling moves it in r²SCAN.", "Coordinates of k are in the reciprocal axes of the conventional cell.", "The remaining notes are on the crystal's structure and ground state.", "A real form can lie above another if it is made at high pressure or temperature. DFT can also misrank two forms, as r²SCAN puts rutile above anatase, and hcp Co above bcc."], "caution": "Some of these results are doubtful; see the notes after them.", "values": {"band_gap_eV": 0.71, "gap_type": "indirect", "valence_top_at": "near k = (0.35, 0, 0)", "conduction_bottom_at": "Γ", "least_direct_gap_eV": 0.81, "least_direct_gap_at": "Γ", "numerical_error_eV": 0.25, "quasiparticle_weight_at_valence_top": 0.76, "quasiparticle_weight_at_conduction_bottom": 0.81, "gap_between_the_same_states_in_HSE06_eV": 0.91, "gap_between_the_same_states_with_bare_exchange_eV": 5.8, "band_gap_with_spin_orbit_eV": 0.7, "least_direct_gap_with_spin_orbit_eV": 0.79}, "structure": {"cell": {"a": 6.442}, "sites": [["Ru", "4a", 0, 0, 0], ["Te", "8c", 0.3734, 0.3734, 0.3734]], "relaxed_in": "r²SCAN", "starting_structure": "a measured one from the Crystallography Open Database"}, "measured": ["The measured band gap is 0.39 eV, an indirect gap, corrected for the Burstein–Moss shift, at an unstated temperature, by optical absorption, on a single crystal, taken here to be of the form with space group Pa-3 (Huang et al., Journal of Crystal Growth, 1994).", "A measured gap includes the effects of vibrations and of spin–orbit coupling, which usually narrow it, and an optical one is lower again by the exciton's binding. Where the gap is indirect, a value that isn't said to be direct or indirect may be the lowest direct gap."], "ground_state": {"method": "r²SCAN", "program": "dft", "energy_above_hull_meV_per_atom": 11, "band_gap_eV": 0.3, "band_gap_with_spin_orbit_eV": 0.28, "magnetic_order": "none"}, "notes_on_the_results": {"notes": ["In r²SCAN the valence-band top is at a point near k = (0.39, 0, 0.35), where G₀W₀'s band is too near its own top to tell which is higher.", "On 64 k-points, with the screening and the empty bands cut off at 100 eV, G₀W₀'s gap is an unconverged 0.28 eV between the final edge states. Extrapolating the mesh, from 16 and 64 points, changes that by +0.01 eV. The DFT code's own correction for the incomplete basis, taken from two further runs on that finer mesh, one without it and one with it and with the program's own choice of bands and screening cutoff, changes it by +0.43 eV. An edge lies between the mesh's points, where the correction is interpolated. The numerical error is about ±0.25 eV, mostly from the basis. The basis's share of that error isn't measured for this crystal, but is taken as 40% of the correction, and at least 0.25 eV.", "The compact d levels of Ru converge very slowly with the basis in GW, so where they form a band edge, the gap rests on the DFT code's correction for that basis, and may be off by a few tenths of an eV. Its accuracy isn't established for Ru, where the error may be larger.", "Spin–orbit coupling changes r²SCAN's gap by under 0.02 eV.", "As is usual, this G₀W₀ takes only the self-energy's diagonal, and linearises the quasiparticle equation. The weights Z are from the runs without the basis correction.", "The DFT code gives the quasiparticle levels and their correction for the basis, and our own scripts extrapolate them in k-points and interpolate them onto a denser mesh of k-points.", "The remaining notes are on the crystal's structure and ground state.", "The crystal lies 11 meV per atom above another structure of this formula, a measured one (COD 1528256) in space group Pnnm."]}, "run_times": {"this_property": ["G₀W₀@HSE06 quasiparticle energies with their ground state (12 atoms, 16 k-points, 703 bands, 100 eV screening cutoff): 90 s on 4 vCPUs (AMD EPYC).", "G₀W₀@HSE06 quasiparticle energies with their ground state (12 atoms, 4×4×4 k-mesh, 703 bands, 100 eV screening cutoff): 78 s on 60 vCPUs (Intel Xeon).", "r²SCAN single point with band energies, 2 runs (12 atoms, 5×5×5 k-mesh): 8 s (bands at 2 k-points) and 10 s (bands at 6 k-points) on 4 vCPUs (AMD EPYC).", "G₀W₀@HSE06 quasiparticle energies without the basis correction, with their ground state (12 atoms, 4×4×4 k-mesh, 703 bands, 100 eV screening cutoff): 2.8 min on 4 vCPUs (Intel Xeon).", "G₀W₀@HSE06 quasiparticle energies with the basis correction, with their ground state (12 atoms, 4×4×4 k-mesh, 457 bands, 100 eV screening cutoff): 2.8 min on 4 vCPUs (Intel Xeon).", "r²SCAN+SOC single point with band energies (12 atoms, 54 k-points, with a search for the band edges over many further k-points): 16 s on 16 vCPUs (AMD EPYC).", "Together these used 1.9 vCPU-hours."]}}